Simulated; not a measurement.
{"title": "On bare bixbyite In₂O₃(111), B(CH₃)₃ converts the oxide: one In atom leaves with CH₃ ligands, and the rest of the reagent stays", "sort": "conversion", "process": "A model of a step in thermal atomic layer etching. Materials and reagents are varied systematically, so this pair needn't be a known or workable etch.", "surface": "bare bixbyite In₂O₃(111). The reacting atom is one of the top In atoms, chosen for its low coordination. It starts with 5 O as neighbours.", "notation": "Each energy is that of its equation's right side less the left, so it's negative where energy is released. What isn't in square brackets is a gas.", "series": [{"series": "On oxides, B(CH₃)₃ converts the oxide: a metal atom leaves with CH₃ ligands, and the rest of the reagent stays", "what_changes": "the surface", "here": "bare bixbyite In₂O₃(111)"}, {"series": "On the (111) face of a bixbyite oxide, B(CH₃)₃ converts the oxide: a metal atom leaves with CH₃ ligands, and the rest of the reagent stays", "what_changes": "the compound", "here": "In₂O₃"}, {"series": "On bare bixbyite In₂O₃(111), a reagent converts the oxide: one In atom leaves with CH₃ ligands, and the rest of the reagent stays", "what_changes": "the reagent", "here": "B(CH₃)₃"}, {"series": "On bare bixbyite In₂O₃(111), M(CH₃)₃ converts the oxide: one In atom leaves with CH₃ ligands, and the rest of the reagent stays", "what_changes": "the central atom M", "here": "B"}], "method": {"slab": "The slab was cut from the bulk crystal, with 3 trilayers, of which the lowest is held. Its back is bare and relaxed. For this record DFT relaxed all but the 40 held atoms of the slab's 120 (In₄₈O₇₂), in a periodic cell of 14.32 by 14.32 Å at 120° (1.78 nm²) that is 27.5 Å high.", "dft": "Plane-wave PAW DFT in our DFT code, with a cutoff of 570 eV (around which the plane waves fade out), the Γ point alone, Gaussian smearing of 0.02 eV and a dipole correction. Each gas is one molecule in a box, at the same cutoff. Structures were converged on r²SCAN+rVV10's own forces, to 0.03 eV/Å unless a doubt says otherwise, by our optimiser, in which a learned potential only chooses the next point. Each energy is then a single point with a search for lower electronic states, magnetic ones included. The values in HSE06-D3(BJ), rev-vdW-DF2, RPBE and ωB97M-V are such single points on r²SCAN+rVV10's structures, and not those methods' own minima or saddles. RPBE has no dispersion term, so can put a state that dispersion binds, as it does a large adsorbed molecule, far too high.", "search": "Each changed surface was searched with the potential PET-MAD-S 1.6, learned from r²SCAN without spin, with D3(BJ) added, in 432 relaxations from random starts, short hot dynamics, ligands placed anew and hops of anions. Only forms in which every ligand is whole and bonded to some metal atom or the new centre, and no other metal atom has moved by over 1.6 Å, were counted. Those counts include a deeper search, from new starts and with more moves of anions, for the surface with 1 B in place of its In atom. Molecules' shapes and spins were searched with the learned potential OrbMol-v2. DFT relaxed the lowest one or few of each, and its own lowest is given. A lower form may exist."}, "known_errors": ["This sort of step hasn't been checked against measurements on surfaces.", "A search with twice the effort and another seed led DFT to a form of one of the changed surfaces over 0.1 eV lower in 11 of 46 repeated cases (by up to 1.33 eV). Those repeats were made without any deeper search. On halides, slabs with 1.5 to 2.1 times the atoms changed 12 cases' energies by 0.076 eV on average (2.1% of their mean size), and by at most 0.22. VASP, on the same structures and where it found the same total moments, changed 26 cases' energies by 0.035 eV on average (1.3% of their mean size), and by at most 0.18. A finer k-mesh changed 24 cases' energies by 0.007 eV on average (0.2% of their mean size), and by at most 0.08.", "With two or more ligands on the atom, one search alone can miss a far lower form. ", "Molecules and crystals passed our check of the changes between like cases, against measured or tabulated enthalpies, which include the vibrations that these energies lack. r²SCAN+rVV10's mean errors, with their shares of the enthalpies' mean size, were 0.17 eV (5%) for 19 sublimations of halides, 0.10 eV (9%) for 13 gaseous dimers and adducts, 0.31 eV (33%) for 9 gas reactions that each exchange two to four F for Cl (half of it from InF₃ alone) and 0.33 eV (35%) for 4 reactions that form gaseous acetylacetonates. In the first two groups its values mostly lie above the enthalpies. On r²SCAN+rVV10's structures the four shares were 4, 8, 50 and 52% in HSE06-D3(BJ); 11, 10, 39 and 46% in rev-vdW-DF2; 43, 42, 41 and 53% in RPBE; 4, 5, 35 and 24% in ωB97M-V.", "Energies are electronic ones, extrapolated to no smearing, with no zero-point, thermal or entropy terms and no spin–orbit coupling. They hold for this slab and coverage, and the slab's size wasn't varied for this case.", "These are differences between minima. No barrier was calculated, nor any decomposition of the ligands, and each gas is the one written molecule, though some would condense or form larger ones.", "A conversion counts from the free reagent and the bare surface, so it includes the binding of all that stays. The merely adsorbed reagent may lie far lower, so a negative value doesn't show that the oxide is etched."], "values": [{"quantity": "energy of the conversion", "definition": "[the starting surface] + B(CH₃)₃ → [the surface with 1 B in place of its In atom] + In(CH₃)₃", "eV": {"r²SCAN+rVV10": 1.91, "HSE06-D3(BJ)": 1.74, "rev-vdW-DF2": 1.56, "RPBE": 1.29}, "agreement": "The 3 methods with dispersion agree on the sign, and span 0.35 eV, or 18% of r²SCAN+rVV10's value. RPBE, without dispersion, has the same sign as r²SCAN+rVV10."}], "states": {"about": "All of these are r²SCAN+rVV10's, unless a key names another method. An atom's number is its place in the cell, and a bonded neighbour is any atom within about 1.3 times the sum of the covalent radii. A slab's gap and edges are those of the whole thin slab at its k-points, surface states and underside included, so they aren't the material's own. Where a molecule has no bound empty level, its LUMO is a state of its box. The dipole is the whole cell's, and is positive where its positive end is on top. Numbers differ from state to state. Positions are those of the reacting atom, its ligands and their bonded neighbours, or of the atoms around a vacancy, with the vacuum along +z.", "each": [{"state": "the starting surface", "formula": "In₄₈O₇₂", "bonded_neighbours_Å": {"In107": "O116 2.10, O78 2.13, O109 2.13, O110 2.15, O89 2.30"}, "bonds_that_tie_it_to_the_surface_Å": {"In107": [2.1, 2.13, 2.13, 2.15, 2.3]}, "bader_charges_e": {"In107": 1.91}, "gap_eV": {"r²SCAN+rVV10": 1.42, "HSE06-D3(BJ)": 2.39}, "band_edges_from_the_vacuum_eV": {"r²SCAN+rVV10": {"highest_filled": -6.51, "lowest_empty": -5.09}, "HSE06-D3(BJ)": {"highest_filled": -7.19, "lowest_empty": -4.8}}, "dipole_e_Å": 0.0, "positions_Å": "O78 5.51 3.12 10.99; O89 3.23 4.23 12.35; In107 5.17 3.21 13.09; O109 6.97 2.15 13.48; O110 5.53 5.29 13.48; O116 3.66 1.83 13.58"}, {"state": "B(CH₃)₃", "formula": "BC₃H₉", "bonded_neighbours_Å": {"B1": "C10 1.57, C2 1.57, C6 1.57"}, "bader_charges_e": {"B1": 2.08, "C10": -0.67}}, {"state": "the surface with 1 B in place of its In atom", "formula": "In₄₇BO₇₂", "bonded_neighbours_Å": {"B120": "O115 1.35, O108 1.41, O78 1.43"}, "bonds_that_tie_it_to_the_surface_Å": {"B120": [1.35, 1.41, 1.43]}, "bader_charges_e": {"B120": 2.41}, "gap_eV": {"r²SCAN+rVV10": 0.98, "HSE06-D3(BJ)": 1.93}, "band_edges_from_the_vacuum_eV": {"r²SCAN+rVV10": {"highest_filled": -6.11, "lowest_empty": -5.13}, "HSE06-D3(BJ)": {"highest_filled": -6.78, "lowest_empty": -4.85}}, "dipole_e_Å": -0.13, "positions_Å": "O78 5.56 3.06 11.19; O108 6.75 2.15 13.09; O115 4.36 1.81 12.86; B120 5.52 2.40 12.46"}, {"state": "In(CH₃)₃", "formula": "InC₃H₉", "bonded_neighbours_Å": {"In1": "C2 2.17, C6 2.17, C10 2.17"}, "bader_charges_e": {"In1": 1.23, "C2": -0.38, "C6": -0.38, "C10": -0.38}, "homo_lumo_gap_eV": {"r²SCAN+rVV10": 4.75, "HSE06-D3(BJ)": 5.39}, "positions_Å": "In1 8.43 8.09 9.14; C2 8.42 7.05 7.24; H3 7.56 6.39 7.13; H4 8.43 7.76 6.41; H5 9.33 6.44 7.15; C6 7.10 7.49 10.75; H7 7.69 7.10 11.58; H8 6.54 8.35 11.11; H9 6.40 6.72 10.43; C10 9.79 9.75 9.46; H11 9.27 10.59 9.92; H12 10.58 9.44 10.15; H13 10.25 10.08 8.53"}]}, "run_times": ["r²SCAN+rVV10 relaxation in our DFT code, with the learned potential PET-MAD choosing the steps, 2 runs (120 atoms): 43 to 77 s each on 16 vCPUs (AMD EPYC).", "r²SCAN+rVV10 single point in our DFT code, with a search for lower electronic states, 2 runs (120 atoms): 70 to 115 s each on 16 vCPUs (AMD EPYC).", "search for low forms with the learned potential PET-MAD and D3(BJ), 3 runs (120 to 122 atoms): 1,758 to 2,946 s each on 16 vCPUs (AMD EPYC).", "search for low forms with the learned potential PET-MAD and D3(BJ), 2 runs (120 to 122 atoms): 1,525 to 2,192 s each on 32 vCPUs (AMD EPYC).", "rev-vdW-DF2 single point in our DFT code, with a search for lower electronic states, 2 runs (120 atoms): 56 to 92 s each on 16 vCPUs (AMD EPYC).", "RPBE single point in our DFT code, with a search for lower electronic states, 2 runs (120 atoms): 35 to 76 s each on 16 vCPUs (AMD EPYC).", "HSE06-D3(BJ) single point in our DFT code, with a search for lower electronic states, 2 runs (120 atoms): 15 to 19 s each on one H100.", "ωB97M-V single point in our DFT code, with a search for lower electronic states (120 atoms): 31 s on one H200.", "search for a molecule's low forms with the learned potential OrbMol-v2, 2 runs (13 atoms): 16 to 21 s each on 8 vCPUs (AMD EPYC).", "r²SCAN+rVV10 relaxation of a molecule in our DFT code, with the learned potential OrbMol-v2 choosing the steps, 2 runs (13 atoms): 19 to 21 s each on 16 vCPUs (AMD EPYC).", "r²SCAN+rVV10 single point of a molecule in our DFT code, with a search for lower electronic states, 2 runs (13 atoms): 42 to 53 s each on 8 vCPUs (AMD EPYC).", "rev-vdW-DF2 single point of a molecule in our DFT code, with a search for lower electronic states, 2 runs (13 atoms): 24 to 32 s each on 8 vCPUs (AMD EPYC).", "RPBE single point of a molecule in our DFT code, with a search for lower electronic states, 2 runs (13 atoms): 14 to 19 s each on 8 vCPUs (AMD EPYC).", "HSE06-D3(BJ) single point of a molecule in our DFT code, with a search for lower electronic states (13 atoms): 39 s on 8 vCPUs (AMD EPYC).", "a run of our DFT code that needed more memory (13 atoms): 47 s on 8 vCPUs (AMD EPYC).", "ωB97M-V single point of a molecule in our DFT code, with a search for lower electronic states, 2 runs (13 atoms): 16 to 29 s each on one H200.", "HSE06-D3(BJ) single point of a molecule in our DFT code, with a search for lower electronic states (13 atoms): 15 s on one H200."]}